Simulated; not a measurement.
{"formula": "KNiIO6", "space_group": "P312", "property": "band gap under pressure", "method": {"name": "r²SCAN, from cells of slightly less and more volume with the shape and atoms relaxed, at 0 K", "program": "dft", "known_error": "In our tests of r²SCAN on nine mostly stiff crystals without moments, the gap's dE/d ln V was on average 1.0 eV from the measured one and its dE/dP 7 meV per GPa, though a soft crystal's error per GPa can be many times that."}, "notes": ["The slopes leave out spin–orbit coupling, which can change them.", "The remaining notes are on the crystal's structure and ground state.", "The gap in r²SCAN is typically 20 to 30% too narrow, by our tests."], "caution": "Some of these results are doubtful; see the notes after them.", "values": {"gap_slope_with_pressure_meV_per_GPa": 16.6, "gap_slope_with_log_volume_eV": -0.83, "least_direct_gap_slope_with_log_volume_eV": -0.86, "hydrostatic_bulk_modulus_GPa": 50.2}, "structure": {"cell": {"a": 4.954, "c": 6.076}, "sites": [["K", "1a", 0, 0, 0], ["Ni", "1d", "1/3", "2/3", 0.5], ["I", "1f", "2/3", "1/3", 0.5], ["O", "6l", 0.0028, 0.3769, 0.6733]], "relaxed_in": "r²SCAN", "starting_structure": "a calculated one from the Materials Project"}, "ground_state": {"method": "r²SCAN", "program": "dft", "energy_above_hull_meV_per_atom": 0, "band_gap_eV": 1.77, "band_gap_with_spin_orbit_eV": 1.74, "magnetic_order": "none"}, "notes_on_the_results": {"notes": ["With 2% less and more volume (steps of 0.02 in ln V), and the shape and atoms relaxed, the pressure changes by +1.06 and −0.95 GPa, which is a bulk modulus of 50.2 GPa. Each 1% of volume changes a by 0.13% and c by 0.74%.", "The r²SCAN gap changes by +16 meV when squeezed and by −17 meV when stretched, so dE/d ln V is −0.83 eV and dE/dP is 16.6 meV per GPa.", "The least direct gap changes by +17 meV when squeezed and by −17 meV when stretched, so its dE/d ln V is −0.86 eV and its dE/dP is 17.2 meV per GPa.", "A slope of under 1 eV in the volume is within the method's error, so even its sign is unsure."]}, "run_times": {"this_property": ["r²SCAN relaxation in a fixed cell, 2 runs (9 atoms, 294 k-points): 14 s (1 step) and 21 s (2 steps) on 4 vCPUs (AMD EPYC).", "r²SCAN relaxation in a fixed cell, 3 runs (9 atoms, 294 k-points): from 7 s (1 step) to 14 s (4 steps) on 16 vCPUs (AMD EPYC), summing to 32 s.", "r²SCAN single point with band energies, 3 runs (9 atoms, 81 k-points, bands at 43 k-points): 9 to 11 s each on 4 vCPUs (AMD EPYC), summing to 30 s.", "Together these used 13 vCPU-minutes."]}}